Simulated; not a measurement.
{"formula": "Sc3AuC", "space_group": "Imma", "property": "plasma frequency and Fermi velocity", "method": {"name": "r²SCAN", "program": "The DFT code and BoltzTraP2 26.3.1", "known_error": "In our tests on 28 metals, its plasma frequencies missed the measured ones by 13% in the median and were mostly too high, most of all in the magnets Fe and FeSn, at 1.7 and 2.6 times the measured."}, "notes": ["BoltzTraP2 interpolated the bands from 195 irreducible k-points. The sums over the Fermi surface are at 300 K, without spin–orbit coupling. The plasma frequency is Drude's, unscreened. All electrons are taken to have one mean free path λ, which isn't calculated. Correlations that make electrons heavier are left out."], "values": {"plasma_frequency_eV": 2.27, "rms_fermi_velocity_1e5_m_per_s": 2.23, "resistivity_times_mean_free_path_1e-16_ohm_m2": 25.6, "lowest_plasma_frequency_eV": 1.91, "highest_plasma_frequency_eV": 2.61, "resistivity_times_mean_free_path_along_best_axis_1e-16_ohm_m2": 20.6, "resistivity_times_mean_free_path_along_worst_axis_1e-16_ohm_m2": 32.9}, "structure": {"cell": {"a": 6.39, "b": 8.822, "c": 6.344}, "sites": [["Sc", "4e", 0, 0.25, 0.0771], ["Sc", "8g", 0.25, 0.5409, 0.25], ["Au", "4e", 0, 0.25, 0.5105], ["C", "4a", 0, 0, 0]], "relaxed_in": "r²SCAN", "starting_structure": "a calculated one from the Open Quantum Materials Database"}, "ground_state": {"method": "r²SCAN", "program": "dft", "energy_above_hull_meV_per_atom": 0, "magnetic_order": "none"}, "notes_on_the_results": {"notes": ["The plasma frequency is 2.61 eV along a, 2.24 along b and 1.91 along c, with a root mean square of 2.27. On their own k-mesh, these sums have 0.71 states per eV and atom at the Fermi level.", "The resistivity times λ is 20.6 × 10⁻¹⁶ Ω m² along a, 26.1 along b and 32.9 along c, with a harmonic mean of 25.6.", "The remaining notes are on the crystal's structure and ground state.", "The crystal's relaxation began in space group Pnma with 20 atoms in the primitive cell, and ended within 0.03 Å of the higher symmetry of space group Imma."]}, "run_times": {"this_property": ["r²SCAN single point with band energies, 3 runs (10 atoms, 288 k-points): from 8 s (bands at 77 k-points) to 11 s (bands at 195 k-points) on 16 vCPUs, summing to 29 s.", "BoltzTraP2, band interpolation and Boltzmann transport, 2 runs (10 atoms, 6 bands): 3 s (77 irreducible k-points) and 5 s (195 irreducible k-points) on 4 vCPUs (AMD EPYC).", "Together these used 8.3 vCPU-minutes."]}}